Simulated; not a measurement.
{"formula": "Hg3PuO2F6", "space_group": "Cmmm", "property": "Bader charges", "method": {"name": "r²SCAN+rVV10, with Bader's analysis of the density", "program": "our DFT code", "known_error": "In our tests on over 100 crystals, our DFT code's and VASP's mean charges of an element differed by 0.01 e in the median, and by about 0.3 e at most, in perchlorates, where our DFT code's match a calculation with all the electrons."}, "notes": ["Sites are numbered by element in the order of the structure's list, and are given only where an element's atoms differ by 0.05 e or more.", "A Bader charge is not an oxidation state: in a salt it's usually smaller, and in an alloy it also counts how the atoms share the space.", "Our own script averages the atoms' charges, and gives any maximum of the density on a bond between two like atoms of a non-metal or metalloid to those atoms.", "The values leave out spin–orbit coupling.", "The remaining notes are on the crystal's structure and ground state.", "A partly filled 5f shell has several states in r²SCAN, and a calculation can end in one that is up to 0.1 eV per atom above the lowest, with another gap and another ranking of the magnetic orders.", "r²SCAN puts the filled 5f levels of plutonium too high and the empty ones too low, so the real gap may be much wider than r²SCAN's, as it was by 1.5 to 2 eV in our tests of three dioxides.", "With spin–orbit coupling a gap in r²SCAN+rVV10 is usually too narrow, so it needn't be nearer the real one than the gap without.", "r²SCAN+rVV10 can choose the wrong magnetic order, or give one to a crystal that really has none."], "caution": "The crystal's structure or ground state is in some doubt; see the notes after the results.", "structure": {"cell": {"a": 7.302, "b": 12.142, "c": 4.108}, "sites": [["Hg", "2a", 0, 0, 0], ["Hg", "4e", 0.25, 0.25, 0], ["Pu", "2c", 0.5, 0, 0.5], ["O", "4i", 0, 0.1655, 0], ["F", "4i", 0, 0.4028, 0], ["F", "8q", 0.2257, 0.3845, 0.5]], "relaxed_in": "r²SCAN+rVV10", "starting_structure": "a calculated one from the Alexandria database"}, "values": {"mean_charges_e": {"Hg": 1.17, "Pu": 2.73, "O": -0.92, "F": -0.73}, "charges_of_unlike_sites_e": {"Hg1": 1.05, "Hg2": 1.23}, "mean_basin_volumes_Å3": {"Hg": 20.5, "Pu": 15.1, "O": 13.6, "F": 13.1}}, "ground_state": {"method": "r²SCAN+rVV10", "program": "our DFT code", "energy_above_hull_meV_per_atom": 0, "magnetic_order": "ferromagnetic", "kind_of_order_is_decided_in_this_method": false}, "notes_on_the_results": {"notes": ["The remaining notes are on the crystal's structure and ground state.", "The crystal's relaxation began in space group C2/m with 12 atoms in the primitive cell, and ended within 0.03 Å of the higher symmetry of space group Cmmm.", "The crystal's strongest bonds, judged by their lengths, formed layers before its relaxation, and now form a three-dimensional network.", "The ground state's moments on plutonium are the spins alone, without the orbital moments that spin–orbit coupling brings. The real moments on plutonium, and their order, may be quite different, or they may vanish.", "The magnetic order is undecided, since the lowest states are too close to rank with confidence."]}, "run_times": {"this_property": ["Our DFT code, r²SCAN+rVV10 single point with Bader charges (12 atoms, 288 k-points, spin-polarised): 28 s on 16 vCPUs (AMD EPYC)."]}}